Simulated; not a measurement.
{"formula": "Hg4OF6", "space_group": "P6_3mc", "property": "piezoelectric response", "method": {"name": "r²SCAN, from the Berry phases and stresses of strained cells, the Born charges and the vibrations at Γ, at 0 K", "program": "dft", "known_error": "In our tests of r²SCAN on three crystals like wurtzite, d₃₃ was 2 to 20% from the measured one, and a soft crystal's coefficients, or those whose electrons' and atoms' parts largely cancel, can be much further off."}, "notes": ["The coefficients are the independent ones of one domain, in Voigt's notation, with x along a and y in the plane of a and b. e is for a held strain, and d for a free crystal. Both change sign in the inverted crystal.", "The values leave out spin–orbit coupling.", "The remaining notes are on the crystal's structure and ground state.", "With spin–orbit coupling a gap in r²SCAN is usually too narrow, so it needn't be nearer the real one than the gap without."], "structure": {"cell": {"a": 7.768, "c": 6.041}, "sites": [["Hg", "2b", "1/3", "2/3", 0], ["Hg", "6c", 0.1823, 0.8177, 0.474], ["O", "2b", "1/3", "2/3", 0.349], ["F", "6c", 0.1269, 0.8731, 0.0764], ["F", "6c", 0.4613, 0.5387, 0.7495]], "relaxed_in": "r²SCAN", "starting_structure": "a measured one from the Crystallography Open Database"}, "values": {"largest_longitudinal_e_C_per_m2": 0.38, "largest_longitudinal_d_pC_per_N": 8.4, "largest_shear_d_pC_per_N": 20.8, "size_of_hydrostatic_d_pC_per_N": 2.0, "largest_longitudinal_g_mV_m_per_N": 57.0, "largest_thickness_coupling_k2_percent": 0.8, "largest_shear_thickness_coupling_k2_percent": 4.0, "largest_clamped_film_e31f_C_per_m2": 0.47, "largest_harvesting_figure_GPa": 1.5, "e_C_per_m2": {"e15": 0.31, "e31": 0.35, "e33": 0.0}, "d_pC_per_N": {"d15": 20.8, "d31": 2.7, "d33": -3.4}, "elastic_constants_GPa": {"C11": 131, "C12": 94.3, "C13": 77.4, "C33": 123, "C44": 15.1}}, "ground_state": {"method": "r²SCAN", "program": "dft", "energy_above_hull_meV_per_atom": 0, "magnetic_order": "none"}, "notes_on_the_results": {"notes": ["The longitudinal e is largest in size along any direction 55° from c, at +0.38 C/m². Of that, +0.02 comes from the electrons with the atoms held, and +0.36 from the atoms' shifts, to which the vibration at 86 cm⁻¹ (54% F and 46% Hg, by kinetic energy) gives +0.25.", "A plate's most nearly longitudinal thickness vibration has a coupling k² of up to 0.8%, with the plate's normal along any direction 52° from c. Along it, the static permittivity with the cell held is 15.8, and the stiffness against stretching is 119 GPa. A shear thickness vibration's k² is up to 4.0%, with the normal along any direction normal to c. Its motion is along (x, y, z) = (0.00, 0.00, 1.00) if the normal lies along x, with an e of 0.31 C/m² in size and a stiffness at zero field of 15.1 GPa. The static permittivity along that normal is 17.6.", "In a film that its substrate holds in the plane, the transverse coefficient e₃₁,f, which is the charge on its faces for a stretch in the plane, is up to 0.47 C/m² in size, with the film's normal along any direction 63° from c. With that normal, e₃₁,f is −0.47 C/m² for a stretch along (x, y, z) = (−0.46, 0.00, 0.89) if the normal lies between x and z, against −0.09 for one across that. Of the −0.47, −0.02 comes from the electrons with the atoms held, and −0.45 from the atoms' shifts, which follow the vibration at 86 cm⁻¹ (54% F and 46% Hg, by kinetic energy). The harvesting figure e₃₁,f²/ε is up to 1.5 GPa, with the normal along any direction 62° from c, where the film's relative permittivity is 16.7.", "In size, the largest longitudinal d is 8.4 pC/N, along any direction 57° from c. The largest voltage coefficient g of a plate with electrodes on its faces, which is d over the free crystal's permittivity, both along its normal, is 57.0 mV m/N, along any direction 55° from c. The largest shear coefficient of any cut is 20.8 pC/N in size, with the field along any direction normal to c, and the shear in a plane that contains the field. The hydrostatic coefficient, which is the polarisation that an equal pressure on all sides gives, is 2.0 pC/N in size. For a field along the polar axis, in whichever sense gives the larger result, the least of the three principal strain coefficients is −2.7 pC/N.", "The remaining notes are on the crystal's structure and ground state.", "At its size, the gap in r²SCAN is typically 20 to 40% too narrow, by our tests, and can be under half the real one."]}, "run_times": {"this_property": ["r²SCAN DFPT Γ-point phonons, permittivity and Born charges with their ground state (22 atoms, 150 k-points, further k-points of its own for the field's response): 6.3 min on 16 vCPUs (Intel Xeon).", "r²SCAN single point with Berry-phase polarisation, 2 runs (22 atoms, 288 k-points): 98 s to 1.7 min each on 4 vCPUs (Intel Xeon).", "r²SCAN single point with Berry-phase polarisation, 3 runs (22 atoms, 288 k-points): 14 to 67 s each on 16 vCPUs (Intel Xeon), summing to 2.2 min.", "Together these used 2.5 vCPU-hours."]}}